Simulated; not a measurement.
{"series": "A free film of ZrO2, 6 layers of cations thick, with 4 in each, at its crystal's own lattice, with 2 × (H2O taken up) on each face of the cell, doped with 1 × (2 Al for Zr and 1 O vacancy) in the cell", "what_changes": "the phase and its face", "about": "These values are gathered from the members' own records, and the series may have further members that aren't given here. A pair of members is compared in the methods that have both. The methods disagree on it if two put it in opposite orders, each by more than any stated margin, and it's otherwise too close to tell if one is within that margin. Signs are counted likewise. A percentage is null where the mean size is within the margin. Agreement between methods doesn't show that they're right.", "quantities": [{"quantity": "the segregation energy from the middle to the top layer, in eV for each atom of the first-named dopant", "methods_and_checks": ["Single points, in VASP unless another code is named, on r²SCAN+rVV10 structures that the learned potential PET-MAD searched, at 0 K with static nuclei. One-shot HSE06 is HSE06's energy and levels on r²SCAN+rVV10's orbitals, without self-consistency. Each member is in the lowest form that was found to keep its phase and its dopants' depth, and their sites in those needn't be alike. r²SCAN+rVV10's segregation energies, against 4 estimated from annealed surfaces (Y in ZrO2 and Al2O3, Ca in MgO and Mg in Al2O3): 143% off on average (our mark is 50%), and 3 are too large in size; 4 of 4 have the right sign. This missed our marks. Their trends across dopants, and the solution energies, are unchecked. A search with twice the effort, from another seed, found a lower form, by over 0.05 eV a cell, in 3 of 35 of the dopants' depths that keep their phase. The largest gain was 1.05 eV a cell, or 70% of their mean solution energy."], "members": [{"member": "monoclinic (P2₁/c), (-111)", "note": "Its record lists doubts.", "r²SCAN+rVV10": -1.099, "r²SCAN": -1.046, "PBEsol": -0.96, "LDA": -1.076, "one-shot HSE06": -1.056}, {"member": "tetragonal (P4₂/nmc), (101)", "note": "Its record lists doubts.", "r²SCAN+rVV10": -0.996, "r²SCAN": -0.942, "PBEsol": -0.921, "LDA": -1.066, "one-shot HSE06": -0.944}], "agreement": {"margin": 0.03, "all methods": {"on_each_member's_sign": {"agree": 2, "disagree": 0}, "on_each_pair's_order": {"agree": 0, "disagree": 0, "too_close_to_tell": 1}}, "r²SCAN against r²SCAN+rVV10": {"on_each_member's_sign": {"agree": 2, "disagree": 0}, "on_each_pair's_order": {"agree": 1, "disagree": 0}, "mean_difference": 0.0535, "mean_absolute_difference_as_percent_of_the_mean_size": 5.1, "mean_absolute_difference_in_changes_between_members_as_percent_of_their_mean_size": 1.0}, "PBEsol against r²SCAN+rVV10": {"on_each_member's_sign": {"agree": 2, "disagree": 0}, "on_each_pair's_order": {"agree": 1, "disagree": 0}, "mean_difference": 0.107, "mean_absolute_difference_as_percent_of_the_mean_size": 10.2, "mean_absolute_difference_in_changes_between_members_as_percent_of_their_mean_size": 62.1}, "LDA against r²SCAN+rVV10": {"on_each_member's_sign": {"agree": 2, "disagree": 0}, "on_each_pair's_order": {"agree": 0, "disagree": 0, "too_close_to_tell": 1}, "mean_difference": -0.0235, "mean_absolute_difference_as_percent_of_the_mean_size": 4.4, "mean_absolute_difference_in_changes_between_members_as_percent_of_their_mean_size": 90.3}, "one-shot HSE06 against r²SCAN+rVV10": {"on_each_member's_sign": {"agree": 2, "disagree": 0}, "on_each_pair's_order": {"agree": 1, "disagree": 0}, "mean_difference": 0.0475, "mean_absolute_difference_as_percent_of_the_mean_size": 4.5, "mean_absolute_difference_in_changes_between_members_as_percent_of_their_mean_size": 8.7}}}, {"quantity": "the segregation energy from the middle to the second layer, in eV for each atom of the first-named dopant", "methods_and_checks": ["Single points, in VASP unless another code is named, on r²SCAN+rVV10 structures that the learned potential PET-MAD searched, at 0 K with static nuclei. One-shot HSE06 is HSE06's energy and levels on r²SCAN+rVV10's orbitals, without self-consistency. Each member is in the lowest form that was found to keep its phase and its dopants' depth, and their sites in those needn't be alike. r²SCAN+rVV10's segregation energies, against 4 estimated from annealed surfaces (Y in ZrO2 and Al2O3, Ca in MgO and Mg in Al2O3): 143% off on average (our mark is 50%), and 3 are too large in size; 4 of 4 have the right sign. This missed our marks. Their trends across dopants, and the solution energies, are unchecked. A search with twice the effort, from another seed, found a lower form, by over 0.05 eV a cell, in 3 of 35 of the dopants' depths that keep their phase. The largest gain was 1.05 eV a cell, or 70% of their mean solution energy."], "members": [{"member": "monoclinic (P2₁/c), (-111)", "note": "Its record lists doubts.", "r²SCAN+rVV10": -0.435, "r²SCAN": -0.373, "PBEsol": -0.408, "LDA": -0.5, "one-shot HSE06": -0.349}, {"member": "tetragonal (P4₂/nmc), (101)", "note": "Its record lists doubts.", "r²SCAN+rVV10": -0.404, "r²SCAN": -0.366, "PBEsol": -0.369, "LDA": -0.472, "one-shot HSE06": -0.346}], "agreement": {"margin": 0.03, "all methods": {"on_each_member's_sign": {"agree": 2, "disagree": 0}, "on_each_pair's_order": {"agree": 0, "disagree": 0, "too_close_to_tell": 1}}, "r²SCAN against r²SCAN+rVV10": {"on_each_member's_sign": {"agree": 2, "disagree": 0}, "on_each_pair's_order": {"agree": 0, "disagree": 0, "too_close_to_tell": 1}, "mean_difference": 0.05, "mean_absolute_difference_as_percent_of_the_mean_size": 11.9, "mean_absolute_difference_in_changes_between_members_as_percent_of_their_mean_size": 77.4}, "PBEsol against r²SCAN+rVV10": {"on_each_member's_sign": {"agree": 2, "disagree": 0}, "on_each_pair's_order": {"agree": 1, "disagree": 0}, "mean_difference": 0.031, "mean_absolute_difference_as_percent_of_the_mean_size": 7.4, "mean_absolute_difference_in_changes_between_members_as_percent_of_their_mean_size": 25.8}, "LDA against r²SCAN+rVV10": {"on_each_member's_sign": {"agree": 2, "disagree": 0}, "on_each_pair's_order": {"agree": 0, "disagree": 0, "too_close_to_tell": 1}, "mean_difference": -0.0665, "mean_absolute_difference_as_percent_of_the_mean_size": 15.9, "mean_absolute_difference_in_changes_between_members_as_percent_of_their_mean_size": 9.7}, "one-shot HSE06 against r²SCAN+rVV10": {"on_each_member's_sign": {"agree": 2, "disagree": 0}, "on_each_pair's_order": {"agree": 0, "disagree": 0, "too_close_to_tell": 1}, "mean_difference": 0.072, "mean_absolute_difference_as_percent_of_the_mean_size": 17.2, "mean_absolute_difference_in_changes_between_members_as_percent_of_their_mean_size": 90.3}}}, {"quantity": "the segregation energy from the second to the top layer, in eV for each atom of the first-named dopant", "methods_and_checks": ["Single points, in VASP unless another code is named, on r²SCAN+rVV10 structures that the learned potential PET-MAD searched, at 0 K with static nuclei. One-shot HSE06 is HSE06's energy and levels on r²SCAN+rVV10's orbitals, without self-consistency. Each member is in the lowest form that was found to keep its phase and its dopants' depth, and their sites in those needn't be alike. r²SCAN+rVV10's segregation energies, against 4 estimated from annealed surfaces (Y in ZrO2 and Al2O3, Ca in MgO and Mg in Al2O3): 143% off on average (our mark is 50%), and 3 are too large in size; 4 of 4 have the right sign. This missed our marks. Their trends across dopants, and the solution energies, are unchecked. A search with twice the effort, from another seed, found a lower form, by over 0.05 eV a cell, in 3 of 35 of the dopants' depths that keep their phase. The largest gain was 1.05 eV a cell, or 70% of their mean solution energy."], "members": [{"member": "monoclinic (P2₁/c), (-111)", "note": "Its record lists doubts.", "r²SCAN+rVV10": -0.664, "r²SCAN": -0.674, "PBEsol": -0.552, "LDA": -0.576, "one-shot HSE06": -0.706}, {"member": "tetragonal (P4₂/nmc), (101)", "note": "Its record lists doubts.", "r²SCAN+rVV10": -0.592, "r²SCAN": -0.576, "PBEsol": -0.551, "LDA": -0.594, "one-shot HSE06": -0.598}], "agreement": {"margin": 0.03, "all methods": {"on_each_member's_sign": {"agree": 2, "disagree": 0}, "on_each_pair's_order": {"agree": 0, "disagree": 0, "too_close_to_tell": 1}}, "r²SCAN against r²SCAN+rVV10": {"on_each_member's_sign": {"agree": 2, "disagree": 0}, "on_each_pair's_order": {"agree": 1, "disagree": 0}, "mean_difference": 0.003, "mean_absolute_difference_as_percent_of_the_mean_size": 2.1, "mean_absolute_difference_in_changes_between_members_as_percent_of_their_mean_size": 36.1}, "PBEsol against r²SCAN+rVV10": {"on_each_member's_sign": {"agree": 2, "disagree": 0}, "on_each_pair's_order": {"agree": 0, "disagree": 0, "too_close_to_tell": 1}, "mean_difference": 0.0765, "mean_absolute_difference_as_percent_of_the_mean_size": 12.2, "mean_absolute_difference_in_changes_between_members_as_percent_of_their_mean_size": 98.6}, "LDA against r²SCAN+rVV10": {"on_each_member's_sign": {"agree": 2, "disagree": 0}, "on_each_pair's_order": {"agree": 0, "disagree": 0, "too_close_to_tell": 1}, "mean_difference": 0.043, "mean_absolute_difference_as_percent_of_the_mean_size": 7.2, "mean_absolute_difference_in_changes_between_members_as_percent_of_their_mean_size": 125.0}, "one-shot HSE06 against r²SCAN+rVV10": {"on_each_member's_sign": {"agree": 2, "disagree": 0}, "on_each_pair's_order": {"agree": 1, "disagree": 0}, "mean_difference": -0.024, "mean_absolute_difference_as_percent_of_the_mean_size": 3.8, "mean_absolute_difference_in_changes_between_members_as_percent_of_their_mean_size": 50.0}}}, {"quantity": "the solution energy in the middle, against the dopants' and the host's own compounds, in eV for each atom of the first-named dopant", "methods_and_checks": ["Single points, in VASP unless another code is named, on r²SCAN+rVV10 structures that the learned potential PET-MAD searched, at 0 K with static nuclei. One-shot HSE06 is HSE06's energy and levels on r²SCAN+rVV10's orbitals, without self-consistency. Each member is in the lowest form that was found to keep its phase and its dopants' depth, and their sites in those needn't be alike. r²SCAN+rVV10's segregation energies, against 4 estimated from annealed surfaces (Y in ZrO2 and Al2O3, Ca in MgO and Mg in Al2O3): 143% off on average (our mark is 50%), and 3 are too large in size; 4 of 4 have the right sign. This missed our marks. Their trends across dopants, and the solution energies, are unchecked. A search with twice the effort, from another seed, found a lower form, by over 0.05 eV a cell, in 3 of 35 of the dopants' depths that keep their phase. The largest gain was 1.05 eV a cell, or 70% of their mean solution energy."], "members": [{"member": "monoclinic (P2₁/c), (-111)", "note": "Its record lists doubts.", "r²SCAN+rVV10": 1.537, "r²SCAN": 1.454, "PBEsol": 1.404, "LDA": 1.535, "one-shot HSE06": 1.418}, {"member": "tetragonal (P4₂/nmc), (101)", "note": "Its record lists doubts.", "r²SCAN+rVV10": 1.281, "r²SCAN": 1.214, "PBEsol": 1.079, "LDA": 1.179, "one-shot HSE06": 1.138}], "agreement": {"margin": 0.03, "all methods": {"on_each_member's_sign": {"agree": 2, "disagree": 0}, "on_each_pair's_order": {"agree": 1, "disagree": 0}}, "r²SCAN against r²SCAN+rVV10": {"on_each_member's_sign": {"agree": 2, "disagree": 0}, "on_each_pair's_order": {"agree": 1, "disagree": 0}, "mean_difference": -0.075, "mean_absolute_difference_as_percent_of_the_mean_size": 5.3, "mean_absolute_difference_in_changes_between_members_as_percent_of_their_mean_size": 6.3}, "PBEsol against r²SCAN+rVV10": {"on_each_member's_sign": {"agree": 2, "disagree": 0}, "on_each_pair's_order": {"agree": 1, "disagree": 0}, "mean_difference": -0.167, "mean_absolute_difference_as_percent_of_the_mean_size": 11.9, "mean_absolute_difference_in_changes_between_members_as_percent_of_their_mean_size": 27.0}, "LDA against r²SCAN+rVV10": {"on_each_member's_sign": {"agree": 2, "disagree": 0}, "on_each_pair's_order": {"agree": 1, "disagree": 0}, "mean_difference": -0.052, "mean_absolute_difference_as_percent_of_the_mean_size": 3.7, "mean_absolute_difference_in_changes_between_members_as_percent_of_their_mean_size": 39.1}, "one-shot HSE06 against r²SCAN+rVV10": {"on_each_member's_sign": {"agree": 2, "disagree": 0}, "on_each_pair's_order": {"agree": 1, "disagree": 0}, "mean_difference": -0.131, "mean_absolute_difference_as_percent_of_the_mean_size": 9.3, "mean_absolute_difference_in_changes_between_members_as_percent_of_their_mean_size": 9.4}}}, {"quantity": "the solution energy in the top layer, against the dopants' and the host's own compounds, in eV for each atom of the first-named dopant", "methods_and_checks": ["Single points, in VASP unless another code is named, on r²SCAN+rVV10 structures that the learned potential PET-MAD searched, at 0 K with static nuclei. One-shot HSE06 is HSE06's energy and levels on r²SCAN+rVV10's orbitals, without self-consistency. Each member is in the lowest form that was found to keep its phase and its dopants' depth, and their sites in those needn't be alike. r²SCAN+rVV10's segregation energies, against 4 estimated from annealed surfaces (Y in ZrO2 and Al2O3, Ca in MgO and Mg in Al2O3): 143% off on average (our mark is 50%), and 3 are too large in size; 4 of 4 have the right sign. This missed our marks. Their trends across dopants, and the solution energies, are unchecked. A search with twice the effort, from another seed, found a lower form, by over 0.05 eV a cell, in 3 of 35 of the dopants' depths that keep their phase. The largest gain was 1.05 eV a cell, or 70% of their mean solution energy."], "members": [{"member": "monoclinic (P2₁/c), (-111)", "note": "Its record lists doubts.", "r²SCAN+rVV10": 0.438, "r²SCAN": 0.407, "PBEsol": 0.444, "LDA": 0.459, "one-shot HSE06": 0.363}, {"member": "tetragonal (P4₂/nmc), (101)", "note": "Its record lists doubts.", "r²SCAN+rVV10": 0.285, "r²SCAN": 0.272, "PBEsol": 0.158, "LDA": 0.112, "one-shot HSE06": 0.195}], "agreement": {"margin": 0.03, "all methods": {"on_each_member's_sign": {"agree": 2, "disagree": 0}, "on_each_pair's_order": {"agree": 1, "disagree": 0}}, "r²SCAN against r²SCAN+rVV10": {"on_each_member's_sign": {"agree": 2, "disagree": 0}, "on_each_pair's_order": {"agree": 1, "disagree": 0}, "mean_difference": -0.022, "mean_absolute_difference_as_percent_of_the_mean_size": 6.1, "mean_absolute_difference_in_changes_between_members_as_percent_of_their_mean_size": 11.8}, "PBEsol against r²SCAN+rVV10": {"on_each_member's_sign": {"agree": 2, "disagree": 0}, "on_each_pair's_order": {"agree": 1, "disagree": 0}, "mean_difference": -0.0605, "mean_absolute_difference_as_percent_of_the_mean_size": 18.4, "mean_absolute_difference_in_changes_between_members_as_percent_of_their_mean_size": 86.9}, "LDA against r²SCAN+rVV10": {"on_each_member's_sign": {"agree": 2, "disagree": 0}, "on_each_pair's_order": {"agree": 1, "disagree": 0}, "mean_difference": -0.076, "mean_absolute_difference_as_percent_of_the_mean_size": 26.8, "mean_absolute_difference_in_changes_between_members_as_percent_of_their_mean_size": 126.8}, "one-shot HSE06 against r²SCAN+rVV10": {"on_each_member's_sign": {"agree": 2, "disagree": 0}, "on_each_pair's_order": {"agree": 1, "disagree": 0}, "mean_difference": -0.0825, "mean_absolute_difference_as_percent_of_the_mean_size": 22.8, "mean_absolute_difference_in_changes_between_members_as_percent_of_their_mean_size": 9.8}}}, {"quantity": "the change in the top's vacuum level over the bottom's, with the dopants in the top layer, in eV", "methods_and_checks": ["Single points, in VASP unless another code is named, on r²SCAN+rVV10 structures that the learned potential PET-MAD searched, at 0 K with static nuclei. One-shot HSE06 is HSE06's energy and levels on r²SCAN+rVV10's orbitals, without self-consistency. Each member is in the lowest form that was found to keep its phase and its dopants' depth, and their sites in those needn't be alike. It hasn't been checked against measurements. A search with twice the effort, from another seed, found a lower form, by over 0.05 eV a cell, in 3 of 35 of the dopants' depths that keep their phase. The largest gain was 1.05 eV a cell, or 70% of their mean solution energy. With hydrogen on the faces, the levels depend on which of several nearly tied arrangements is lowest. In 33 of our first 94 watered films with several forms, those within 0.1 eV of each other differed by over 0.5 eV in the vacuum's step, and by up to 1.9 eV, or 30% of an ionisation energy. A doped film often has several nearly tied forms, and which is lowest can change the vacuum's step by 1 eV, or as much as its whole size."], "members": [{"member": "monoclinic (P2₁/c), (-111)", "note": "Its record lists doubts.", "r²SCAN+rVV10": -0.73, "r²SCAN": -0.73, "PBEsol": -0.7, "LDA": -0.71}, {"member": "tetragonal (P4₂/nmc), (101)", "note": "Its record lists doubts.", "r²SCAN+rVV10": 0.22, "r²SCAN": 0.22, "PBEsol": 0.25, "LDA": 0.27}], "agreement": {"margin": 0.05, "all methods": {"on_each_member's_sign": {"agree": 2, "disagree": 0}, "on_each_pair's_order": {"agree": 1, "disagree": 0}}, "r²SCAN against r²SCAN+rVV10": {"on_each_member's_sign": {"agree": 2, "disagree": 0}, "on_each_pair's_order": {"agree": 1, "disagree": 0}, "mean_difference": 0.0, "mean_absolute_difference_as_percent_of_the_mean_size": 0.0, "mean_absolute_difference_in_changes_between_members_as_percent_of_their_mean_size": 0.0}, "PBEsol against r²SCAN+rVV10": {"on_each_member's_sign": {"agree": 2, "disagree": 0}, "on_each_pair's_order": {"agree": 1, "disagree": 0}, "mean_difference": 0.03, "mean_absolute_difference_as_percent_of_the_mean_size": 6.3, "mean_absolute_difference_in_changes_between_members_as_percent_of_their_mean_size": 0.0}, "LDA against r²SCAN+rVV10": {"on_each_member's_sign": {"agree": 2, "disagree": 0}, "on_each_pair's_order": {"agree": 1, "disagree": 0}, "mean_difference": 0.035, "mean_absolute_difference_as_percent_of_the_mean_size": 7.4, "mean_absolute_difference_in_changes_between_members_as_percent_of_their_mean_size": 3.2}}}]}